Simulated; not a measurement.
{"property": "XPS core-level shifts at a defect", "host": "bulk 2H-WSe₂", "formula": "WSe2", "space_group": "P6_3/mmc", "defect": "N on a site of Se next to a vacancy of Se", "symbol": "N_Se–v_Se(-1)", "charge": -1, "series": ["Core-level shifts of N in bulk 2H-WSe₂", "Core-level shifts of the host's atoms around a guest on a site of Se next to a vacancy of Se in bulk 2H-WSe₂"], "method": "Every value is calculated by DFT, and not measured, in the plane-wave PAW program VASP 6.6.1. The cell has 120 sites, on the measured lattice (Schutte et al., Journal of Solid State Chemistry, 1987, doi:10.1016/0022-4596(87)90057-0), with one mean-value k-point, a cutoff of 410 eV and the PAW files N, Se_GW and W_sv. The start is the lowest state of this charge in an earlier search of many sites, shapes and spins, in r²SCAN and HSE06. Its relaxation is in the meta-GGA r²SCAN, as a closed shell. That state's bonds, charges and core levels are used to choose at most three atoms, within 5.5 Å of the defect. On that structure, r²SCAN, the screened hybrid HSE06 and the GGA PBEsol give each one's binding energy as the difference of two total energies (ΔSCF), without and with a whole core hole. Its electron leaves the cell, the valence electrons relax, and the atoms and the other core electrons are held. The hole has no spin, and there is no spin–orbit coupling. Such an energy holds a constant of the PAW file, so only its shift is given, from a reference in the same supercell. Our own code aligns each cell with the perfect one by its far atoms' core levels, and takes out the potential of a charged defect's images, as Kumagai and Oba's point charges (Phys. Rev. B 89, 195205) in the crystal's calculated static permittivity. Bader charges are from critic2, with the smooth valence density summed in the whole density's basins, so they can differ from all-electron ones. The warm-ups start from neutral atoms' density, which in a charged cell draws a harmless warning from VASP's mixer (BRMIX).", "definitions": "A positive shift is to a higher binding energy. It's that between two peaks of one sample, with one Fermi level, in the limit of few defects. A defect that moves the Fermi level also moves all the peaks together, which isn't counted. A charged defect's own potential is counted, with no screening by free carriers or by a nearby defect of the other sign. The initial-state part is from the Kohn–Sham core level in the ground state, and the screening part is the rest, which is negative where the electrons screen the hole better than at the reference. The final state is the one that an SCF with a closed shell reached, and there are no satellites, widths or intensities. Few atoms lie beside a dilute defect, so a shift doesn't show that its peak could be seen. A small v is a vacancy.", "lab_check": "This method missed its lab check, whose mark was a mean miss of 25%. On 36 shifts of a host's atom with one or two known bonds changed, r²SCAN's mean miss was 0.63 eV, or 56% of the measured shifts' mean size (59% in HSE06 and 52% in PBEsol). Of the 34 that were measured at 0.3 eV or more, it gave 33 the right sign and 1 almost no shift, but it gave the smaller shift of Si–H in silicon the wrong sign. All are lines of O, C, Si, Ge or As, so no metal's line was checked, and none was measured at a lone defect in a bulk crystal. They are of the same bond at a surface, at an interface or in a film, where its strain, screening and charge differ. Our shift was too large in 13 of the 14 where our defect was charged (mostly O–H), and too small in 15 of the 22 where it was neutral. On 6 shifts between two forms of a guest, mostly in heavily doped or implanted samples, r²SCAN's mean miss was 2.55 eV (89%), with every sign right. Most of that miss is from two shifts in SiO₂ between forms of opposite charge, which it made about 2.5 times too large.", "known_error": "In our tests in r²SCAN, a cell about twice as large moved 35 shifts at 16 charged defects by a mean 0.02 eV (1.5% of their mean size) and at most 0.08, and 12 shifts at 6 neutral ones by a mean 0.04 eV (6%) and at most 0.15, at a deep defect in silicon. A cutoff of 600 eV with harder PAW files for the light elements moved 20 shifts by a mean 0.01 eV (0.7%). Like atoms' core levels in the perfect cells differ by up to 0.04 eV, and mostly by under 0.01, so a shift of under 0.1 eV means little. Searching 61 defects again, with three times the random moves, found a lower state at 7 of their 183 stable charges (4%).", "notes": ["In the search for starts, another spin was too close to this closed shell to tell which is lower."], "lines": [{"line": "N 1s", "atom": "N1", "which": "the defect's own N", "neighbours_in_r²SCAN": "3 W at 1.99 to 2.05 Å", "Bader_charge_in_r²SCAN_e": -1.25, "against": "the line of N_Se(-1) in the same crystal", "shift_eV": {"r²SCAN": 0.12, "HSE06": 0.13, "PBEsol": 0.12}, "agreement_between_methods": "The three methods agree on the sign. They span 0.01 eV, or 8% of their mean size.", "parts_in_r²SCAN_eV": {"initial_state": 0.15, "screening": -0.03}, "alignment_and_images_included_in_r²SCAN_eV": -0.08, "reference_sites_in_r²SCAN": [{"neighbours": "3 W at 2.02 Å", "Bader_charge_e": -1.25}]}, {"line": "W 4f", "atom": "W2", "which": "the W whose bonds the defect changes most, or one of several such, which is on or near a site of its own, 2.0 Å from the nearest part of the defect", "neighbours_in_r²SCAN": "1 N at 1.99 Å and 4 Se at 2.52 to 2.54 Å", "Bader_charge_in_r²SCAN_e": 1.17, "against": "the line of W in the perfect crystal", "shift_eV": {"r²SCAN": -0.27, "HSE06": -0.22, "PBEsol": -0.29}, "agreement_between_methods": "The three methods agree on the sign. They span 0.07 eV, or 27% of their mean size.", "parts_in_r²SCAN_eV": {"initial_state": -0.28, "screening": 0.01}, "alignment_and_images_included_in_r²SCAN_eV": -0.39, "reference_sites_in_r²SCAN": [{"neighbours": "6 Se at 2.52 to 2.53 Å", "Bader_charge_e": 1.1}]}, {"line": "Se 3d", "atom": "Se16", "which": "of the Se at and around the defect, the one with the largest initial-state shift, which is on or near a site of its own, 3.5 Å from the nearest part of the defect", "neighbours_in_r²SCAN": "3 W at 2.49 to 2.52 Å", "Bader_charge_in_r²SCAN_e": -0.57, "against": "the line of Se in the perfect crystal", "shift_eV": {"r²SCAN": -0.48, "HSE06": -0.48, "PBEsol": -0.46}, "agreement_between_methods": "The three methods agree on the sign. They span 0.02 eV, or 4% of their mean size.", "parts_in_r²SCAN_eV": {"initial_state": -0.49, "screening": 0.01}, "alignment_and_images_included_in_r²SCAN_eV": -0.38, "reference_sites_in_r²SCAN": [{"neighbours": "3 W at 2.52 to 2.53 Å", "Bader_charge_e": -0.55}]}], "structure_in_r²SCAN": {"shape": "One N lies 0.74 Å from a 3-fold site of Se, with 3 W at 1.99 to 2.05 Å. A 3-fold site of Se is empty, 3.30 Å from the N.", "largest_force_eV_per_Å": 0.03, "triplet_above_the_closed_shell_at_this_structure_and_k_point_eV": 0.97, "nearest_and_most_shifted_atoms": {"columns": "atom, x, y and z (Å from the defect's middle), Bader charge (e), and initial-state shift (eV; N 1s, Se 3d and W 4f) from its own site in the perfect crystal, or for one of the defect's own atoms from its reference", "rows": ["N1 1.607 -0.004 -0.367 -1.25 +0.15", "W2 0.116 -0.826 -1.402 +1.17 -0.28", "W3 1.650 1.747 -1.355 +1.31 -0.29", "W4 3.188 -0.882 -1.324 +1.29 -0.29", "W5 -3.132 -0.859 -1.337 +0.92 -0.43", "W6 -1.608 1.752 -1.344 +0.92 -0.38", "Se7 1.686 -0.019 -3.198 -0.52 -0.35", "Se8 0.024 2.656 0.356 -0.60 -0.48", "Se9 0.030 -2.665 0.333 -0.59 -0.42", "Se10 -3.193 -2.736 0.364 -0.59 -0.33", "Se11 -3.185 2.754 0.367 -0.58 -0.32", "Se12 -4.783 0.009 0.374 -0.58 -0.33", "Se13 3.244 2.762 0.363 -0.57 -0.39", "Se14 3.278 -2.765 0.384 -0.57 -0.38", "Se15 4.876 -0.003 0.372 -0.57 -0.37", "Se16 -1.568 -0.022 -3.090 -0.57 -0.49", "Se17 3.301 2.843 -2.948 -0.58 -0.37"]}, "references": {"N_Se(-1)": "One N lies 0.70 Å from a 3-fold site of Se, with 3 W at 2.02 Å."}, "primitive_cell_Å": ["3.2820 0.0000 0.0000", "-1.6410 2.8423 0.0000", "0.0000 0.0000 12.9600"], "supercell_matrix": [[0, -4, 0], [1, 0, 1], [-5, -3, 0]], "nearest_image_Å": 13.1}, "run_times": ["r²SCAN relaxation in VASP, with core levels and a triplet's single point, 2 runs (119 to 120 atoms): 810 to 1,177 s each on 16 vCPUs (AMD EPYC).", "r²SCAN relaxation of the perfect cell in VASP, with core levels (120 atoms): 370 s on 16 vCPUs (AMD EPYC).", "r²SCAN single point in VASP, and its Bader charges in critic2, 3 runs (119 to 120 atoms): 210 to 325 s each on 16 vCPUs (AMD EPYC).", "r²SCAN single points without a core hole and with each, in VASP, from a semilocal warm-up, 4 runs (119 to 120 atoms): 306 to 1,500 s each on 16 vCPUs (AMD EPYC, Intel Xeon).", "HSE06 single point without a core hole, in VASP, from a semilocal warm-up, 3 runs (119 to 120 atoms): 1,182 to 1,777 s each on 16 vCPUs (AMD EPYC, Intel Xeon).", "HSE06 single point with a core hole, in VASP, from a semilocal warm-up, 6 runs (119 to 120 atoms): 1,050 to 1,933 s each on 16 vCPUs (AMD EPYC, Intel Xeon).", "PBEsol single points without a core hole and with each, in VASP, from a semilocal warm-up, 4 runs (119 to 120 atoms): 191 to 395 s each on 16 vCPUs (AMD EPYC, Intel Xeon).", "PBEsol single point without a core hole, in VASP, from a semilocal warm-up (120 atoms): 175 s on 16 vCPUs (AMD EPYC)."]}